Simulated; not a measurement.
{"formula": "Pd8Zn2Si", "space_group": "Immm", "property": "Bader charges", "method": {"name": "r²SCAN, with Bader's analysis of the density", "program": "our DFT code", "known_error": "In our tests on over 100 crystals, our DFT code's and VASP's mean charges of an element differed by 0.01 e in the median, and by about 0.3 e at most, in perchlorates, where our DFT code's match a calculation with all the electrons."}, "notes": ["Sites are numbered by element in the order of the structure's list, and are given only where an element's atoms differ by 0.05 e or more.", "A Bader charge is not an oxidation state: in a salt it's usually smaller, and in an alloy it also counts how the atoms share the space.", "Our own script averages the atoms' charges, and gives any maximum of the density on a bond between two like atoms of a non-metal or metalloid to those atoms.", "Electrons between the atoms, as in an electride, count as an atom's unless the density has a maximum there."], "values": {"mean_charges_e": {"Pd": -0.28, "Zn": 0.53, "Si": 1.15}, "charges_of_unlike_sites_e": {"Pd1": -0.2, "Pd2": -0.18, "Pd3": -0.36}, "mean_basin_volumes_Å3": {"Pd": 16.3, "Zn": 11.3, "Si": 9.5}}, "structure": {"cell": {"a": 4.379, "b": 5.686, "c": 13.057}, "sites": [["Pd", "4g", 0, 0.2551, 0], ["Pd", "4i", 0, 0, 0.1808], ["Pd", "8l", 0, 0.2397, 0.3613], ["Zn", "4j", 0.5, 0, 0.3143], ["Si", "2b", 0, 0.5, 0.5]], "relaxed_in": "r²SCAN", "starting_structure": "a calculated one from the Alexandria database"}, "ground_state": {"method": "r²SCAN", "program": "our DFT code", "energy_above_hull_meV_per_atom": 64, "magnetic_order": "none"}, "run_times": {"this_property": ["Our DFT code, r²SCAN single point with Bader charges (11 atoms, 540 k-points): 23 s on 4 vCPUs (AMD EPYC)."]}}